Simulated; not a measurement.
{"formula": "Ce2Pt2In", "space_group": "P4/mbm", "property": "magnetic ground state among collinear orders", "method": {"name": "r²SCAN", "program": "dft", "known_error": "On compounds of Ce, Yb and the actinides in our tests, it told rightly whether a magnet has a net moment or is an antiferromagnet in 29 of 41, and gave moments to 30 of 43 that have no magnetic order."}, "notes": ["The moments are spins alone, and a site's is that within a sphere whose radius is about 0.4 of its atom's shortest bond.", "The values with spin–orbit coupling rest on a further run, with no atom moved and the spins started along c. All the others leave it out. A small change in Ce's spin doesn't show that the coupling matters little.", "r²SCAN leaves the 4f electron of trivalent Ce at the Fermi level, which can make an insulator a metal. A partly filled 4f shell has several states in r²SCAN, and a calculation can end in one that is up to 0.1 eV per atom above the lowest.", "r²SCAN can give a metal moments that are too large, or that the real one lacks, and can choose the wrong order.", "The moment on Ce is the spin alone, without the orbital moment, which opposes the spin and is usually larger."], "caution": "Some of these results are doubtful; see the notes after them.", "structure": {"cell": {"a": 7.853, "c": 3.818}, "sites": [["Ce", "4g", 0.1729, 0.6729, 0], ["Pt", "4h", 0.3689, 0.8689, 0.5], ["In", "2b", 0, 0, 0.5]], "relaxed_in": "r²SCAN", "starting_structure": "a calculated one from the Materials Project"}, "values": {"magnetic_order": "antiferromagnetic", "kind_of_order_is_decided_in_this_method": true, "net_moment_μB_per_formula_unit": 0.0, "site_moments_μB": {"Ce": [0.8, -0.8]}, "with_spin_orbit": {"sizes_of_spin_moments_μB": {"Ce": 0.74}}, "without_it_on_the_same_k_points": {"sizes_of_spin_moments_μB": {"Ce": 0.81}}, "list_of_orders_from_another_structure_or_filling": [{"order": "the ground state's order (spins opposed in all of the Ce–Ce pairs at 3.81 Å, half at 4.10 Å and none at 5.80 Å)", "energy_meV_per_magnetic_atom": -24}, {"order": "spins opposed in all of the Ce–Ce pairs at 3.81 Å, half at 4.10 Å and all at 5.80 Å", "energy_meV_per_magnetic_atom": -21}, {"order": "spins opposed in 1/3 of the Ce–Ce pairs at 3.81 Å, half at 4.10 Å and all at 5.80 Å", "energy_meV_per_magnetic_atom": -19.5}, {"order": "parallel spins with another filling of the orbitals", "energy_meV_per_magnetic_atom": -13.9}, {"order": "parallel spins", "energy_meV_per_magnetic_atom": 0}]}, "measured": ["Measurements find no magnetic order (quoted by Rayaprol and Pöttgen, arXiv:cond-mat/0509703, 2005)."], "ground_state": {"method": "r²SCAN", "program": "dft", "energy_above_hull_meV_per_atom": 2}, "notes_on_the_results": {"notes": ["By their coarse meshes of k-points, the list's energies can be several meV off.", "The runs in the list of orders had another structure, spin state or filling of the orbitals than the ground state, so their energies don't measure the coupling of its spins.", "Spins are opposed in all of the Ce–Ce pairs at 3.82 Å and in all at 3.84 Å.", "This is the lowest state found from 12 collinear starts. The list's distances and energies, per Ce, are from rougher runs with fewer k-points, on the structure to which parallel spins first relaxed. With the two compared states relaxed and with the full k-points, this state lies 4.4 meV per Ce below parallel spins. The list leaves out further states, from −13.9 up.", "Parallel spins gain 23 meV per Ce by a distortion that changes the crystal's symmetry, to which an opposed order led, and the comparison allows for that. Much of that gain may come from another filling of the f orbitals, and not from the atoms' moves.", "In its magnetic order, a distortion shifts atoms by up to 0.02 Å, which is averaged out in the structure that is given."]}}